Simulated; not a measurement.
{"formula": "Rb2TlSbF6", "space_group": "R3", "property": "refractive index and optical absorption", "method": {"name": "r²SCAN by independent particles, moved to HSE06's gap, without excitons, local fields, phonons or spin–orbit coupling", "program": "dft", "known_error": "In our tests on 54 crystals with direct gaps over 1.2 eV, it missed the refractive index measured below the gap by 3% on average, while Abbe numbers were about a quarter too high, and absorption near the edge was often only half the measured."}, "notes": ["If p, d or f levels of Tl and Sb form a band edge, spin–orbit coupling mixes them, which can brighten a weak or forbidden transition, though not one that parity forbids.", "The onsets share the error of HSE06's gap. In our tests on ten halides of Tl or Pb, HSE06 without spin–orbit coupling missed the measured gap by 0.3 eV on average, either way.", "In our tests on five halides of Tl or Pb, HSE06's gap with the coupling was 0.4 to 1.0 eV narrower than the measured one.", "Coordinates of k are in the reciprocal axes of the conventional cell.", "The remaining notes are on the crystal's structure and ground state.", "Without spin–orbit coupling, the gap in r²SCAN of a halide of Tl or Pb is typically about 10% too narrow.", "With spin–orbit coupling a gap in r²SCAN is usually too narrow, so it needn't be nearer the real one than the gap without."], "caution": "Some of these results are doubtful; see the notes after them.", "values": {"refractive_index_at_long_wavelengths": 1.63, "electronic_permittivity": 2.67, "refractive_index_at_589_nm": 1.66, "refractive_index_at_589_nm_by_polarisation": {"across c": 1.67, "along c": 1.64}, "birefringence_at_long_wavelengths": 0.024, "birefringence_at_589_nm": 0.029, "abbe_number": 31, "onset_of_direct_absorption_at_1_per_μm_eV": 5.37, "onset_above_band_gap_eV": 0.38, "onset_of_direct_absorption_at_10_per_μm_eV": 5.63, "direct_absorption_at_589_nm_per_μm": 0, "efficiency_of_an_ideal_solar_cell_0.5_μm_thick_by_direct_absorption_percent": 0.0}, "structure": {"cell": {"a": 6.858, "c": 15.171}, "sites": [["Rb", "3a", 0, 0, 0], ["Rb", "3a", 0, 0, 0.4966], ["Tl", "3a", 0, 0, 0.2558], ["Sb", "3a", 0, 0, 0.7445], ["F", "9b", 0.0286, 0.4092, 0.0311], ["F", "9b", 0.0392, 0.7989, 0.8307]], "relaxed_in": "r²SCAN", "starting_structure": "a calculated one from the Open Quantum Materials Database"}, "ground_state": {"method": "r²SCAN", "program": "dft", "energy_above_hull_meV_per_atom": 62, "magnetic_order": "none"}, "notes_on_the_results": {"notes": ["Every transition is moved up by 0.80 eV, which makes the least direct gap 5.35 eV, as in HSE06. The band gap in HSE06 is 4.98 eV, and without phonons nothing is absorbed between the two.", "The transition across r²SCAN's least direct gap, at the zone-boundary point k = (0, 0.5, 1), is weak: its Kane energy 2|p|²/m is 0.56 eV, as a mean over polarisations (0.66 across c and 0.37 along c). The first transition at that point whose mean Kane energy is 1 eV or more lies 0.55 eV higher.", "The polarisations' onsets lie close together: their spread, from where one reaches 1 per μm to where all do, is 0.02 eV.", "Up to 12 eV, the mean ε₂, smoothed by 0.1 eV, has peaks of 3.7 at 6.0 eV, 3.2 at 6.4 eV and 2.3 at 8.6 eV.", "Spin–orbit coupling, which is left out, narrows the least direct gap by 0.33 eV, and may move the onsets by as much."]}, "run_times": {"this_property": ["HSE06 single point with band energies (10 atoms, 3×3×3 k-mesh, bands at 2 k-points): 11 s on 16 vCPUs (Intel Xeon).", "r²SCAN single point with independent-particle optics (10 atoms, 80 k-points, 84 bands, k·p interpolation between the k-points): 37 s on 4 vCPUs (Intel Xeon).", "r²SCAN single point with independent-particle optics (10 atoms, 80 k-points, 1 k-point for the optics, 24 empty bands): 18 s on 4 vCPUs (Intel Xeon).", "Together these used 6.6 vCPU-minutes."]}}